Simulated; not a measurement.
{"material": "amorphous InGaZnO₄", "defect": "C in place of Zn", "method": "These results are calculated by density functional theory, in the hybrid HSE06 unless a key names another functional. The film is modelled by 6 periodic cells, with no surface, which were chosen from 8 for a low energy and a wide gap. First the learned potential PET-MAD-S 1.6 quenched them from the melt at about 60 K/ps, with springs to keep hot anions from pairing. r²SCAN then aged each by keeping whichever of over 100 local disturbances lowered it, and r²SCAN+rVV10 relaxed it to zero stress. Plain r²SCAN then relaxed its atoms once more. Each site is a random Zn atom of a cell. The film only relaxes about the defect, and isn't melted or annealed with it, so an impurity that was there during growth may be bonded otherwise. Our plane-wave PAW DFT code relaxed each charge at fixed volume and spin, first in r²SCAN (500 eV) from distorted starts and from the neighbouring charges' structures, and then in HSE06 (450 eV) from the best of those, at the k-point (¼, ¼, ¼), with Γ too for the band edges. Spin–orbit coupling and zero-point motion are left out. Charged cells have Kumagai and Oba's correction, and vertical levels that of Gake et al., both in our own code, with the film's dielectric constants from perturbation theory in r²SCAN, at Γ in one to three of its cells.", "known_error": "In our tests, mostly on vacancies, H and main-group guests in oxides and nitrides, a site's thermodynamic level in HSE06 moved by 0.05 eV in VASP at the same structures (root mean square), by 0.2 in a cell four times as large, and by 0.2 with 60% more starts, which moved a mean of six sites by 0.1. Most hardly moved, and a few by 1 eV or more. Those starts moved HSE06's vertical levels by 0.4 eV, and formation energies in both HSE06 and r²SCAN by 0.2, apart from two sites in Si₃N₄. Where we compared them, HSE06's gaps of such cells lay from about 1.5 eV under measured ones (SiO₂ and AlN) to about 1 over (Nb₂O₅), so whether a level near an edge is in a real film's gap isn't settled.", "check_against_measurements": "In HSE06, eleven vertical levels in amorphous oxides were 0.9 eV from measured absorption, photoemission and detrapping energies (root mean square), which misses our bar of 0.6, though an absorption also has the attraction that these leave out. The error in a change was 1.2 eV, against 2.1 for predicting none. HSE06's thermodynamic levels in two silicate glasses failed against redox potentials in melts: under 80% of pairs were in order, and changes were worse than predicting none. A melt compensates each charge and these cells don't, and the errors follow the defect's charge, by about 1 eV for each unit.", "definitions": "A level is the Fermi level at which two relaxed charges are equal in energy, whatever barrier lies between them. A vertical level keeps the atoms of its first charge, and has no attraction between electron and hole. Each method's edges are its own highest filled and lowest empty levels of the same cell with nothing added. They can be tail states, and they and the film's own traps can lie on the miscoordinated atoms that a fast quench leaves. U is the level at which a charge gains an electron less that at which it loses one. It is given only at sites where every carrier is on or beside the defect, and the spin on the C changes in both steps with no bond between anions made or broken, so its mean needn't be the difference of the mean levels. A carrier counts as spread if under about half of it lies in a sphere of 15 atoms' volume. So small a cell can't hold a shallow, hydrogen-like state. A state with no unpaired electron is spin-restricted. Each method has its own state of each charge, which is the lowest that it found, except that one with a spread carrier has to be 0.7 eV lower to count, and one with a carrier trapped elsewhere 0.5 eV. Charges that weren't tried can be lower, as the film itself can trap further carriers. A bond is any contact within 0.45 Å of the covalent radii's sum that no third atom bridges at over 80°. Formation energies have the Fermi level at the method's own valence edge, and exchange atoms with graphite and hcp Zn. They leave out what the glass itself gained, where undoing the defect shows a gain. If the C held all the change, its formal valence would be the charge plus 2. An atom's spin or share is that in its Voronoi cell.", "charges_tried": ["+2", "+1", "0", "−1"], "site": "1 of 6", "place_angstrom": [6.65, 1.21, 7.69], "bonds_of_the_Zn_that_was_there_in_r2scan": "O at 1.89, O at 1.94, O at 1.98, O at 2.04 Å", "the_host_cells_atoms_by_number_of_bonds_in_r2scan": {"Ga": {"4": 6, "5": 8, "6": 1}, "In": {"5": 6, "6": 9}, "O": {"2": 1, "3": 20, "4": 38, "5": 1}, "Zn": {"4": 11, "5": 3, "6": 1}}, "structure_before_relaxing_made_from_the_r2scan_host": {"lattice_angstrom": [[10.942, -0.154, -0.306], [-0.154, 10.827, 0.158], [-0.302, 0.157, 10.75]], "positions_angstrom": {"Ga1": [3.92, 10.62, 8.98], "Ga2": [4.67, 2.75, 1.48], "Ga3": [8.18, 0.43, 5.32], "Ga4": [5.01, 9.77, 6.33], "Ga5": [0.41, 10.18, 9.8], "Ga6": [4.98, 7.7, 8.51], "Ga7": [7.88, 6.59, 10.1], "Ga8": [2.89, 10.76, 1.01], "Ga9": [5.82, 5.01, 3.67], "Ga10": [0.45, 5.38, 10.34], "Ga11": [8.26, 3.6, 6.56], "Ga12": [8.92, 6.56, 2.73], "Ga13": [6.26, 7.88, 3.9], "Ga14": [7.44, 6.81, 6.64], "Ga15": [8.37, 9.06, 1.46], "In16": [-0.2, 1.94, 5.29], "In17": [5.55, 2.37, 5.08], "In18": [5.66, 10.84, 2.97], "In19": [5.35, 5.43, 0.11], "In20": [1.69, 7.91, 7.05], "In21": [1.86, 0.28, 6.72], "In22": [2.35, 1.67, 3.27], "In23": [3.07, 6.03, 2.58], "In24": [0.12, 4.09, 2.6], "In25": [2.75, 7.51, -0.29], "In26": [2.45, 4.02, 5.53], "In27": [0.57, 8.9, 2.4], "In28": [7.82, 9.44, 8.82], "In29": [8.68, 3.73, 10.2], "In30": [10.15, 1.23, 0.97], "O31": [9.84, 9.07, 9.24], "O32": [10.08, 5.34, 3.38], "O33": [4.79, 6.64, 4.02], "O34": [7.09, 9.92, 10.76], "O35": [3.82, 6.34, 9.24], "O36": [3.52, 3.52, 7.54], "O37": [9.29, 3.31, 8.1], "O38": [1.39, 9.42, 11.23], "O39": [9.79, 8.13, 3.26], "O40": [4.58, 4.26, 5.17], "O41": [9.6, 5.67, 9.81], "O42": [1.33, 4.12, 9.21], "O43": [6.87, 3.57, 4.03], "O44": [8.33, 0.29, 7.45], "O45": [0.33, 1.56, 7.42], "O46": [2.93, 1.9, 1.26], "O47": [1.66, 6.07, 0.93], "O48": [4.3, 7.04, 1.15], "O49": [4.81, 9.42, 4.46], "O50": [6.53, 3.07, 7.01], "O51": [3.78, 11.0, 7.17], "O52": [2.11, 4.25, 3.4], "O53": [8.77, 2.26, 5.42], "O54": [2.21, -0.34, 2.62], "O55": [9.93, 10.03, 1.48], "O56": [2.04, 1.89, 5.3], "O57": [8.43, 5.36, 6.09], "O58": [6.29, 0.52, 5.81], "O59": [7.02, 4.96, 10.36], "O60": [2.82, 0.84, 9.75], "O61": [5.72, 6.28, 7.21], "O62": [6.14, 7.41, 10.08], "O63": [4.22, 3.69, 10.53], "O64": [6.76, 8.94, 2.45], "O65": [2.45, 5.96, 6.43], "O66": [1.06, 6.87, 9.0], "O67": [7.18, 8.17, 5.47], "O68": [4.83, 4.52, 2.15], "O69": [5.95, 9.24, 7.88], "O70": [6.26, 1.79, 1.43], "O71": [7.18, 6.3, 3.23], "O72": [4.48, 1.68, 3.42], "O73": [1.47, 9.47, 5.53], "O74": [0.13, 1.08, 10.25], "O75": [8.47, 7.42, 11.72], "O76": [7.66, 0.65, 3.5], "O77": [-0.36, 7.47, 6.56], "O78": [9.75, 10.63, 5.23], "O79": [3.97, 8.96, 9.68], "O80": [1.44, 9.65, 8.36], "O81": [11.18, 1.84, 2.84], "O82": [5.44, 1.08, 9.13], "O83": [4.58, 10.18, 1.33], "O84": [0.31, 4.06, 5.92], "O85": [2.0, 7.68, 3.3], "O86": [8.15, 7.33, 8.29], "O87": [9.11, 3.06, 1.6], "O88": [3.84, 8.24, 6.88], "O89": [8.72, 1.49, -0.64], "O90": [0.32, 3.55, 0.58], "Zn91": [0.23, 3.51, 7.78], "Zn92": [1.79, 2.4, -0.31], "Zn93": [9.68, 1.3, 8.42], "Zn94": [5.19, 4.44, 7.19], "Zn95": [7.72, 2.47, 2.73], "Zn96": [6.65, 0.99, 10.67], "Zn97": [2.66, 5.19, 8.29], "Zn98": [10.31, 8.85, 5.02], "Zn99": [5.57, 8.6, 0.63], "Zn100": [10.29, 5.62, 5.32], "Zn101": [4.0, 2.49, 9.1], "Zn102": [2.89, 9.17, 4.14], "Zn103": [4.2, 6.64, 5.83], "Zn104": [10.15, 7.34, 8.29], "C105": [6.65, 1.21, 7.69]}}, "gap_in_hse06_ev": 2.77, "gap_in_r2scan_ev": 1.57, "levels": [{"charges": "+2/+1", "above_valence_edge_in_hse06_ev": null, "below_conduction_edge_in_hse06_ev": null, "notes_on_hse06": ["Here there is no value, as a carrier is spread over the cell at charge +1."]}, {"charges": "+1/0", "above_valence_edge_in_hse06_ev": null, "below_conduction_edge_in_hse06_ev": null, "notes_on_hse06": ["Here there is no value, as a carrier is spread over the cell at charge +1."]}, {"charges": "0/−1", "above_valence_edge_in_hse06_ev": null, "below_conduction_edge_in_hse06_ev": null, "notes_on_hse06": ["Here there is no value, as a carrier is spread over the cell at charge −1."]}, {"charges": "+2/0", "above_valence_edge_in_hse06_ev": 2.97, "below_conduction_edge_in_hse06_ev": -0.2, "above_valence_edge_in_r2scan_ev": 1.99, "notes_on_hse06": ["Here it lies above the conduction edge, so charge 0 is at best metastable."]}], "vertical_levels": [{"from_charge": "0", "to_charge": "+1", "above_valence_edge_in_hse06_ev": 0.32, "below_conduction_edge_in_hse06_ev": 2.45}], "states_in_hse06": [{"charge": "+2", "unpaired_electrons": 0, "lowest_of_the_charges_tried_at_fermi_levels": "throughout the gap", "formation_energy_in_r2scan_ev": -0.55, "correction_included_in_hse06_ev": 0.36, "bonds_of_the_added_C": "O at 1.26, O at 1.26, O at 1.34 Å", "unpaired_electrons_tried_in_either_method": [0], "starts": {"HSE06": 1, "r²SCAN": 6}, "largest_force_ev_per_angstrom": 0.028, "relaxed_positions_of_atoms_that_moved_over_0.15_angstrom": {"Ga1": [3.39, 10.36, 8.83], "Ga3": [8.08, 0.54, 4.95], "Ga11": [8.37, 3.51, 6.61], "In17": [5.41, 2.27, 5.05], "In28": [7.68, 9.49, 8.89], "O31": [9.76, 9.58, 8.8], "O39": [9.61, 8.19, 3.15], "O44": [7.68, 0.9, 7.81], "O49": [4.89, 9.3, 4.49], "O50": [6.64, 2.81, 7.25], "O55": [10.0, 9.99, 1.35], "O58": [6.32, 0.48, 5.52], "O60": [3.11, 0.87, 9.82], "O66": [1.0, 7.1, 8.95], "O67": [7.5, 8.01, 5.35], "O69": [6.08, 9.12, 7.7], "O73": [1.62, 9.5, 5.52], "O74": [0.25, 1.18, 10.32], "O76": [7.77, 0.62, 3.14], "O78": [9.54, 10.58, 5.34], "O80": [1.58, 9.83, 8.41], "O82": [5.86, 1.53, 8.89], "O89": [8.84, 1.5, -0.52], "Zn92": [1.79, 2.59, -0.2], "Zn95": [7.61, 2.55, 2.6], "Zn98": [9.52, 8.68, 5.05], "Zn104": [10.14, 7.56, 8.19], "C105": [6.74, 1.7, 8.0]}}, {"charge": "+1", "unpaired_electrons": 1, "carriers": "some spread over the cell", "bonds_of_the_added_C": "O at 1.26, O at 1.26, O at 1.33 Å", "atoms_with_most_spin": [{"atom": "In17", "spin": 0.04, "from_the_added_atom_angstrom": 3.3, "bonds": "O at 2.05, O at 2.07, O at 2.08, O at 2.08 Å"}], "unpaired_electrons_tried_in_either_method": [1], "starts": {"HSE06": 2, "r²SCAN": 18}, "largest_force_ev_per_angstrom": 0.028, "relaxed_positions_of_atoms_that_moved_over_0.15_angstrom": {"Ga1": [3.4, 10.35, 8.83], "Ga3": [8.07, 0.54, 4.95], "Ga11": [8.38, 3.51, 6.62], "In17": [5.38, 2.27, 5.06], "In28": [7.69, 9.49, 8.89], "O31": [9.77, 9.55, 8.82], "O39": [9.6, 8.18, 3.16], "O43": [6.77, 3.45, 4.06], "O44": [7.69, 0.9, 7.81], "O50": [6.65, 2.82, 7.28], "O55": [10.01, 9.98, 1.35], "O58": [6.31, 0.48, 5.53], "O60": [3.11, 0.86, 9.82], "O66": [1.01, 7.08, 8.96], "O67": [7.5, 8.01, 5.35], "O69": [6.08, 9.12, 7.7], "O74": [0.25, 1.17, 10.33], "O76": [7.78, 0.62, 3.14], "O78": [9.53, 10.58, 5.36], "O80": [1.59, 9.82, 8.41], "O82": [5.86, 1.51, 8.9], "O89": [8.84, 1.5, -0.52], "Zn92": [1.79, 2.59, -0.19], "Zn95": [7.61, 2.55, 2.61], "Zn98": [9.52, 8.68, 5.06], "Zn104": [10.14, 7.55, 8.21], "C105": [6.74, 1.7, 8.01]}}, {"charge": "0", "unpaired_electrons": 0, "carriers": "on or beside the defect", "formation_energy_in_r2scan_ev": 3.43, "bonds_of_the_added_C": "O at 1.25, O at 1.30, In at 2.21 Å", "other_minima": [{"uncorrected_energy_over_this_in_hse06_ev": 0.92, "unpaired_electrons": 2, "carriers": "some away from the defect"}], "unpaired_electrons_tried_in_either_method": [0, 2], "starts": {"HSE06": 2, "r²SCAN": 28}, "largest_force_ev_per_angstrom": 0.01, "relaxed_positions_of_atoms_that_moved_over_0.15_angstrom": {"Ga1": [3.4, 10.42, 8.93], "Ga2": [4.73, 2.75, 1.09], "Ga3": [8.11, 0.66, 4.93], "Ga4": [5.1, 9.88, 6.45], "Ga9": [5.68, 4.79, 3.56], "Ga10": [0.44, 5.22, 10.49], "Ga11": [8.1, 3.42, 6.88], "Ga12": [8.65, 5.85, 2.5], "Ga13": [6.29, 7.69, 4.0], "Ga14": [7.47, 6.76, 6.78], "Ga15": [8.43, 8.87, 1.75], "In16": [-0.21, 2.24, 5.33], "In17": [5.41, 2.26, 5.18], "In18": [5.66, 10.77, 3.18], "In19": [5.39, 5.41, -0.03], "In20": [1.6, 8.08, 6.89], "In21": [2.1, 0.46, 6.47], "In22": [2.36, 1.88, 3.24], "In24": [0.04, 4.27, 2.7], "In26": [2.38, 4.22, 5.54], "In28": [7.64, 9.33, 9.17], "In29": [8.75, 3.7, 10.37], "In30": [10.63, 0.95, 1.06], "O31": [9.84, 9.48, 8.71], "O32": [10.18, 5.64, 3.51], "O34": [6.96, 9.74, 11.11], "O36": [3.5, 3.67, 7.42], "O37": [9.2, 3.34, 8.35], "O39": [9.62, 8.44, 3.17], "O40": [4.47, 4.14, 4.96], "O41": [9.73, 5.76, 9.79], "O43": [6.62, 3.22, 3.79], "O44": [8.09, 1.12, 7.61], "O45": [0.36, 1.49, 7.26], "O46": [3.02, 2.09, 1.31], "O49": [4.92, 9.1, 4.73], "O50": [6.25, 3.15, 6.99], "O51": [3.97, 11.24, 7.34], "O54": [1.62, 0.07, 2.31], "O55": [9.96, 9.76, 0.98], "O56": [1.96, 2.12, 5.23], "O57": [8.35, 5.2, 6.33], "O58": [6.38, 0.41, 5.49], "O59": [7.04, 4.88, 10.16], "O60": [3.22, 0.86, 10.04], "O61": [5.66, 6.45, 7.07], "O63": [4.44, 3.57, 10.14], "O64": [6.69, 8.84, 2.64], "O65": [2.48, 6.16, 6.34], "O66": [1.16, 7.15, 8.83], "O67": [7.53, 7.93, 5.38], "O68": [4.83, 4.44, 1.9], "O69": [6.11, 9.07, 7.75], "O70": [6.01, 1.54, 1.46], "O71": [7.05, 6.05, 3.33], "O72": [4.21, 1.09, 3.92], "O73": [1.78, 9.64, 5.42], "O74": [0.44, 1.16, 10.3], "O75": [8.33, 7.21, 11.81], "O76": [7.84, 0.61, 3.13], "O78": [9.44, 10.53, 5.55], "O79": [4.09, 9.01, 9.81], "O80": [1.62, 10.02, 8.37], "O81": [11.0, 2.04, 2.93], "O82": [6.41, 1.24, 9.05], "O83": [4.14, 9.87, 2.0], "O84": [0.3, 4.15, 6.17], "O85": [2.05, 7.84, 3.18], "O87": [8.82, 4.12, 1.81], "O88": [3.74, 8.46, 7.12], "O89": [8.76, 1.72, 0.57], "O90": [0.18, 3.56, 0.75], "Zn91": [0.06, 3.32, 8.03], "Zn92": [2.24, 2.32, -0.56], "Zn93": [9.84, 0.1, 7.27], "Zn94": [5.06, 4.69, 6.81], "Zn95": [7.77, 2.49, 2.4], "Zn96": [6.88, 0.81, 10.98], "Zn98": [9.41, 8.61, 5.05], "Zn99": [5.5, 8.58, 0.86], "Zn100": [10.12, 5.6, 5.46], "Zn101": [4.94, 2.65, 8.52], "Zn102": [3.11, 9.29, 3.92], "Zn103": [4.13, 7.08, 5.76], "C105": [7.42, 0.63, 8.53]}}, {"charge": "−1", "unpaired_electrons": 1, "carriers": "some spread over the cell", "bonds_of_the_added_C": "O at 1.25, O at 1.30, In at 2.21 Å", "atoms_with_most_spin": [{"atom": "In16", "spin": 0.04, "from_the_added_atom_angstrom": 5.0, "bonds": "O at 2.06, O at 2.12, O at 2.15, O at 2.16, O at 2.19 Å"}], "unpaired_electrons_tried_in_either_method": [1], "starts": {"HSE06": 4, "r²SCAN": 32}, "largest_force_ev_per_angstrom": 0.006, "relaxed_positions_of_atoms_that_moved_over_0.15_angstrom": {"Ga1": [3.4, 10.42, 8.93], "Ga2": [4.73, 2.75, 1.09], "Ga3": [8.11, 0.66, 4.93], "Ga4": [5.1, 9.88, 6.45], "Ga9": [5.68, 4.78, 3.57], "Ga10": [0.43, 5.23, 10.5], "Ga11": [8.09, 3.41, 6.88], "Ga12": [8.65, 5.85, 2.5], "Ga13": [6.29, 7.68, 4.0], "Ga14": [7.46, 6.75, 6.78], "Ga15": [8.43, 8.86, 1.76], "In16": [-0.22, 2.26, 5.34], "In17": [5.4, 2.25, 5.19], "In18": [5.66, 10.76, 3.19], "In20": [1.59, 8.09, 6.89], "In21": [2.09, 0.47, 6.47], "In22": [2.35, 1.88, 3.24], "In24": [0.05, 4.26, 2.71], "In26": [2.38, 4.23, 5.54], "In28": [7.64, 9.32, 9.17], "In29": [8.75, 3.7, 10.38], "In30": [10.62, 0.94, 1.07], "O31": [9.83, 9.47, 8.73], "O32": [10.18, 5.65, 3.51], "O34": [6.96, 9.74, 11.12], "O36": [3.49, 3.68, 7.43], "O37": [9.19, 3.35, 8.35], "O39": [9.62, 8.44, 3.18], "O40": [4.48, 4.15, 4.97], "O41": [9.73, 5.78, 9.79], "O43": [6.62, 3.21, 3.8], "O44": [8.09, 1.13, 7.63], "O45": [0.35, 1.5, 7.28], "O46": [3.02, 2.08, 1.31], "O49": [4.92, 9.11, 4.73], "O50": [6.24, 3.15, 7.0], "O51": [3.98, 11.24, 7.35], "O54": [1.63, 0.05, 2.32], "O55": [9.97, 9.74, 0.98], "O56": [1.97, 2.13, 5.24], "O57": [8.33, 5.2, 6.33], "O58": [6.38, 0.41, 5.5], "O59": [7.04, 4.88, 10.16], "O60": [3.23, 0.86, 10.04], "O61": [5.65, 6.45, 7.08], "O63": [4.45, 3.57, 10.14], "O64": [6.7, 8.83, 2.65], "O65": [2.48, 6.17, 6.35], "O66": [1.17, 7.15, 8.82], "O67": [7.53, 7.92, 5.39], "O68": [4.84, 4.44, 1.9], "O69": [6.12, 9.07, 7.75], "O70": [6.01, 1.54, 1.48], "O71": [7.05, 6.04, 3.34], "O72": [4.21, 1.08, 3.92], "O73": [1.77, 9.65, 5.43], "O74": [0.44, 1.16, 10.31], "O75": [8.32, 7.21, 11.81], "O76": [7.85, 0.6, 3.14], "O78": [9.42, 10.5, 5.58], "O79": [4.09, 9.01, 9.81], "O80": [1.62, 10.02, 8.38], "O81": [10.99, 2.03, 2.93], "O82": [6.4, 1.24, 9.06], "O83": [4.16, 9.87, 1.99], "O84": [0.29, 4.17, 6.19], "O85": [2.06, 7.85, 3.2], "O87": [8.81, 4.11, 1.81], "O88": [3.74, 8.47, 7.12], "O89": [8.75, 1.71, 0.56], "O90": [0.17, 3.58, 0.75], "Zn91": [0.05, 3.33, 8.04], "Zn92": [2.24, 2.32, -0.55], "Zn93": [9.84, 0.1, 7.28], "Zn94": [5.06, 4.69, 6.83], "Zn95": [7.77, 2.48, 2.41], "Zn96": [6.87, 0.81, 10.99], "Zn98": [9.41, 8.6, 5.06], "Zn99": [5.5, 8.58, 0.87], "Zn100": [10.11, 5.6, 5.47], "Zn101": [4.91, 2.63, 8.52], "Zn102": [3.09, 9.31, 3.94], "Zn103": [4.12, 7.08, 5.76], "C105": [7.42, 0.62, 8.54]}}]}